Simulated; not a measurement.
{"series": "Guests making the same hops into vacancies of amorphous Ta₃₉Al₁₄N₄₇, in which only the guest changes", "guest": "Ru", "host": "amorphous Ta₃₉Al₁₄N₄₇", "what": "One Ru atom on a site of Ta, hopping into a vacancy of that site's element beside it. A real glass needn't diffuse by vacancies, which can close up, above all when it's warm.", "method": "Plane-wave PAW DFT in our DFT code, in neutral cells at the host's own lattice, with a Gaussian smearing of 0.1 eV and no vibrational terms. r²SCAN relaxed the atoms to about 0.025 eV/Å, and ran climbing-image elastic bands to 0.06, at the one k-point (¼, ¼, ¼) and without the program's default test that a top has only one unstable direction. Its energies are single points with a search for lower electronic states, on a shifted 2×2×2 mesh, with a smooth cutoff centred on 510 eV, and are extrapolated to no smearing. PBEsol and RPBE have the same structures, scaled to the host's volume in that functional, with no relaxation or search of their own, so a very low barrier can come out negative. They start from r²SCAN's state, or for a foreign guest from V to Ni afresh, with a moment on it.", "search": "The learned potential PET-MAD-S 1.6 tried 24 random vacancies, each with up to three of its nearest like atoms. 22 stayed open at both ends of a hop with a barrier, and each took its easiest such hop. r²SCAN ran 12 of them for the host's own atom, and these are among those that it confirmed. So they aren't a fair sample of all its sites, and probably favour that atom over a guest. A guest starts from that atom's band. The potential also relaxed three bowed paths for it, and r²SCAN ran the lowest that went another way, if that was about as low. Other neighbours' hops, and the vacancy's way back round the guest, weren't tried.", "definitions": "The substitution energy is that of exchanging a host atom for the guest, with both elements as reservoirs. It and the binding count from any lower state to which the host relaxed once its atom was put back (host_settled_by_eV). A vacancy's formation energy is against its own element too. The binding is positive where the guest makes the vacancy cheaper to form. The barrier is the path's top over its start. The activation over the host's own atom is the guest's barrier, less that atom's on the same hop and less the binding. An element's reference is its crystal, relaxed in each functional: hexagonal close-packed Ru; body-centred cubic Ta. A rate is (kT/h) exp(−barrier/kT), with that prefactor assumed, for a guest that is already at the start. It ignores the hop back, and so is no rate of diffusion. Neighbours lie within 0.45 Å of the sum of the two covalent radii. Charges and volumes are Bader's, and are null where the program warned of unstable basins at or beside the guest, and for Be, whose charges proved erratic. Moments are Hirshfeld's, and in a host that is otherwise no magnet a small one on the cell alone may be an artefact. atoms_near lists those within 3.6 Å of the guest, by their x, y and z from it in Å. band is at the one k-point, and gives each image's distance of the guest from its start in Å, and its energy in eV. Of the other bands, an unfinished one was usually stopped as too high, so its top is no saddle, and one to no well ends under 0.05 eV below its top. band's_warnings are the program's own codes. estimated_change_at_a_relaxed_volume_eV comes from the pressures and the bulk modulus, and isn't included in any value.", "lab_check": "This sort of host hasn't been checked. In metallic glasses, changes between guests in the main method's mean activation over the host's own atom missed those in measured activation energies of diffusion by 105% of their size.", "known_errors": "Sites differ, and one guest's barriers in one host scatter by a median 60% of their mean. A missed path leaves a barrier too high. Twice as many bowed paths from another seed moved 48 barriers by a mean of 0.000 eV (0.0% of their mean size). Going from the one k-point to the mesh moved 1309 barriers of voids and vacancies by a mean of 0.05 eV (5% of their mean size), and a 3×3×3 mesh then moved 16 voids' barriers by a mean of 0.02 eV (1% of their mean size). VASP's r²SCAN, on the same structures, differed from 23 barriers by a mean of 0.005 eV (0.5% of their mean size). The test of a top's order left 13 voids' barriers unchanged, 12 of them in metallic glasses. Three more, in trial cells of nitrides, gave no comparison, as the repeat found a lower start. No larger cell was tried.", "the_host": {"cells": "3 periodic cells with no surface, chosen from four or five for a low energy and no strong Bragg peak, though so small a cell can be partly ordered or demixed. Learned potentials quenched them from the melt (NEP89, under 1 GPa, at about 500 and 600 K/ps; PET-MAD-S 1.6 at about 200 K/ps), with springs to keep hot anions from pairing. The learned PET-MAD-S 1.6 annealed each briefly and kept whichever of 430 or more local disturbances, swaps of unlike atoms among them, lowered it, and r²SCAN relaxed it to about zero stress. Such a glass can still settle further, and a deposited film can be more porous, less pure or crystalline.", "atoms_in_a_cell": {"Al": 16, "N": 52, "Ta": 44}, "in_r²SCAN_without_spin": {"density_g_cm3": 11.05, "one_cell's_rough_bulk_modulus_GPa": 220, "states_at_the_Fermi_level_per_eV_and_atom": 0.23}}, "over_the_hops": {"on_Ta_sites": {"substitution_energy_eV": {"count": 4, "mean": {"r²SCAN": 1.87, "PBEsol": 1.97, "RPBE": 1.76}, "r²SCAN's_range": [1.01], "r²SCAN's_standard_error": 0.3, "methods'_agreement_beyond_0.05_eV": {"on_each_member's_sign": {"agree": 4, "disagree": 0}, "on_each_pair's_order": {"agree": 5, "disagree": 0, "too_close_to_tell": 1}}}, "activation_over_the_host's_own_atom_eV": {"count": 3, "mean": {"r²SCAN": -0.05, "PBEsol": 0.07, "RPBE": -0.08}, "r²SCAN's_range": [0.93], "r²SCAN's_standard_error": 0.81, "methods'_agreement_beyond_0.05_eV": {"on_each_member's_sign": {"agree": 3, "disagree": 0}, "on_each_pair's_order": {"agree": 3, "disagree": 0}}}}}, "hops": [{"hop": 1, "cell": 1, "between_sites_of": "Ta", "substitution_energy_eV": {"r²SCAN": 1.01, "PBEsol": 1.07, "RPBE": 0.92}, "activation_over_the_host's_own_atom_eV": {"PBEsol": 0.67, "RPBE": 0.55}, "barrier_of_the_host's_own_atom_eV": {"r²SCAN": 1.95, "PBEsol": 1.96, "RPBE": 1.94}, "vacancy's_formation_energy_with_no_guest_eV": {"r²SCAN": 3.14, "PBEsol": 3.39, "RPBE": 2.72}, "in_r²SCAN": {"with_no_vacancy": {"distance_from_the_site_Å": 0.3, "neighbours": {"N": {"count": 3, "shortest_Å": 2.07, "mean_Å": 2.17}, "Ta": {"count": 11, "shortest_Å": 2.8, "mean_Å": 3.07}}, "charge_e": -0.21, "volume_Å³": 17.3, "moment_μB": 0.0}, "at_the_start": {"neighbours": {"N": {"count": 3, "shortest_Å": 2.05, "mean_Å": 2.16}, "Ta": {"count": 10, "shortest_Å": 2.81, "mean_Å": 3.05}}, "charge_e": -0.11, "volume_Å³": 18.1, "moment_μB": 0.0, "atoms_near": "N 1.49 -1.32 0.46; N -2.06 0.29 0.46; N 0.60 -0.29 -2.20; Ta -1.40 -0.16 2.43; Ta -1.71 2.20 0.76; Ta 2.81 0.41 0.60; Ta -0.43 -2.60 1.26; Ta 0.81 1.98 2.11; Ta -2.67 -1.41 -0.38; Ta 2.27 -1.32 -1.54; Ta 1.53 -0.96 2.62; Ta 0.59 3.14 -0.48; N -2.19 -1.15 -2.25; Al 0.63 1.29 -3.08; Ta -0.47 -1.82 -2.87; N 0.44 0.50 3.37; N 2.37 2.48 0.55"}, "at_the_top": {"neighbours": {"Al": {"count": 1, "shortest_Å": 2.65, "mean_Å": 2.65}, "N": {"count": 4, "shortest_Å": 2.11, "mean_Å": 2.26}, "Ta": {"count": 5, "shortest_Å": 2.65, "mean_Å": 3.0}}, "charge_e": 0.21, "volume_Å³": 18.6, "moment_μB": 0.4, "cell's_moment_μB": 0.3, "moment's_size_in_each_method_μB": {"r²SCAN": 0.4, "PBEsol": 0.0, "RPBE": 0.0}, "atoms_near": "N -1.39 -0.31 1.55; N 1.54 -0.99 -1.21; N -1.25 -1.67 -1.00; N -0.24 1.11 -2.13; Al 1.53 0.61 -2.08; Ta 1.29 2.25 0.54; Ta -1.05 1.58 1.99; Ta -1.86 -2.13 0.85; Ta 0.38 -2.51 -1.75; N 2.73 1.87 -1.33; Ta -0.59 -0.86 3.42"}, "moving_most_across_the_top": "the guest", "at_the_end": {"neighbours": {"Al": {"count": 2, "shortest_Å": 2.71, "mean_Å": 2.85}, "N": {"count": 2, "shortest_Å": 2.04, "mean_Å": 2.06}, "Ta": {"count": 6, "shortest_Å": 2.65, "mean_Å": 2.88}}, "charge_e": -0.54, "volume_Å³": 19.3, "moment_μB": 0.0}, "jump_Å": 4.01, "neighbours_left_behind": 12, "other_atoms_that_moved_over_1_Å": [], "band": [[0.0, 0.0], [0.3, 0.29], [0.6, 0.68], [0.9, 1.08], [1.6, 1.92], [2.1, 1.16], [2.5, 0.66], [2.9, 0.7], [3.6, -0.13], [3.9, -0.49], [4.0, -0.58]], "other_bands'_tops_eV": ["1.93"], "moved_with_spin": false, "rise_in_the_cell's_pressure_from_start_to_top_GPa": -0.08, "estimated_change_at_a_relaxed_volume_eV": {"barrier": 0.0}}}, {"hop": 2, "cell": 1, "between_sites_of": "Ta", "doubts": ["Some of these results are doubtful; see the notes after them."], "substitution_energy_eV": {"r²SCAN": 2.05, "PBEsol": 2.06}, "activation_over_the_host's_own_atom_eV": {"r²SCAN": 0.93, "PBEsol": 1.1, "RPBE": 0.78}, "barrier_of_the_host's_own_atom_eV": {"r²SCAN": 0.77, "PBEsol": 0.67, "RPBE": 0.74}, "vacancy's_formation_energy_with_no_guest_eV": {"r²SCAN": 3.38, "PBEsol": 4.07, "RPBE": 2.87}, "in_r²SCAN": {"with_no_vacancy": {"distance_from_the_site_Å": 0.5, "neighbours": {"Al": {"count": 1, "shortest_Å": 2.96, "mean_Å": 2.96}, "N": {"count": 4, "shortest_Å": 2.08, "mean_Å": 2.15}, "Ta": {"count": 6, "shortest_Å": 2.61, "mean_Å": 2.86}}, "charge_e": 0.19, "volume_Å³": 15.1, "moment_μB": 0.0}, "at_the_start": {"neighbours": {"Al": {"count": 2, "shortest_Å": 2.84, "mean_Å": 2.98}, "N": {"count": 4, "shortest_Å": 2.1, "mean_Å": 2.14}, "Ta": {"count": 5, "shortest_Å": 2.64, "mean_Å": 2.88}}, "charge_e": 0.42, "volume_Å³": 15.9, "moment_μB": 0.0}, "at_the_top": {"neighbours": {"N": {"count": 5, "shortest_Å": 2.04, "mean_Å": 2.19}, "Ta": {"count": 6, "shortest_Å": 2.63, "mean_Å": 3.09}}, "charge_e": 0.68, "volume_Å³": 15.1, "moment_μB": 0.0, "atoms_near": "N -0.33 1.96 0.44; N -1.56 -1.22 0.67; N 1.34 -1.46 0.93; N -1.22 -0.06 -1.94; N 2.13 0.48 -0.78; Ta 2.24 0.50 1.29; Ta -0.26 -1.26 2.33; Ta -2.38 -1.53 -1.12; Ta -2.69 0.29 1.60; Al 0.04 -0.34 -3.32; Ta -0.51 2.04 2.74; N 1.59 2.14 2.23; Al 3.11 -0.98 -1.31; N 1.36 -0.34 3.28; Ta -1.99 2.99 0.08"}, "moving_most_across_the_top": "the guest", "at_the_end": {"neighbours": {"Al": {"count": 1, "shortest_Å": 2.88, "mean_Å": 2.88}, "N": {"count": 6, "shortest_Å": 2.1, "mean_Å": 2.2}, "Ta": {"count": 5, "shortest_Å": 2.65, "mean_Å": 3.06}}, "charge_e": 0.99, "volume_Å³": 13.6, "moment_μB": 0.0}, "jump_Å": 2.88, "neighbours_left_behind": 8, "other_atoms_that_moved_over_1_Å": [], "band": [[0.0, 0.0], [0.4, 0.27], [1.4, 0.95], [2.1, -0.11], [2.1, -0.27], [2.2, 0.12], [2.2, -0.58], [-0.68], [2.6, -0.14], [2.9, -2.27], [2.9, -1.43]], "band's_warnings": ["neb_end_point"], "other_bands'_tops_eV": ["1.07"], "moved_with_spin": false, "rise_in_the_cell's_pressure_from_start_to_top_GPa": 0.63, "estimated_change_at_a_relaxed_volume_eV": {"barrier": -0.03}}, "notes_on_the_results": {"doubts": ["Between its ends the band dips 0.8 eV below both, so the barrier isn't that of leaving the lowest state on the way."]}}, {"hop": 3, "cell": 2, "between_sites_of": "Ta", "no_barrier": "The guest hardly rests at its start, as its path rises by under 0.05 eV, on the band or in the single points.", "no_binding": "The pair falls from its start with hardly any barrier, so that is no resting place.", "substitution_energy_eV": {"r²SCAN": 2.02, "PBEsol": 2.31}, "barrier_of_the_host's_own_atom_eV": {"r²SCAN": 1.05, "PBEsol": 1.41, "RPBE": 1.13}, "vacancy's_formation_energy_with_no_guest_eV": {"r²SCAN": 2.57, "PBEsol": 2.83, "RPBE": 1.99}, "in_r²SCAN": {"with_no_vacancy": {"distance_from_the_site_Å": 0.4, "neighbours": {"N": {"count": 4, "shortest_Å": 2.05, "mean_Å": 2.15}, "Ta": {"count": 6, "shortest_Å": 2.75, "mean_Å": 3.06}}, "charge_e": 0.51, "volume_Å³": 18.0, "moment_μB": 0.0}, "at_the_start": {"neighbours": {"N": {"count": 6, "shortest_Å": 2.07, "mean_Å": 2.2}, "Ta": {"count": 6, "shortest_Å": 2.73, "mean_Å": 3.03}}, "charge_e": 0.92, "volume_Å³": 14.0, "moment_μB": 0.0, "atoms_near": "N -0.63 0.48 1.91; N 0.85 -1.67 1.00; N -2.12 0.16 -0.25; N 0.08 2.12 -0.48; N 2.14 0.53 -0.76; N 0.24 -0.90 -2.18; Ta 0.88 1.32 -2.22; Ta -1.81 -0.79 -1.93; Ta 0.11 2.36 1.68; Ta -1.95 2.21 -0.67; Ta 2.18 -1.39 -1.78"}}}, {"hop": 4, "cell": 3, "between_sites_of": "Ta", "substitution_energy_eV": {"PBEsol": 2.45, "RPBE": 2.32}, "activation_over_the_host's_own_atom_eV": {"PBEsol": -1.58, "RPBE": -1.57}, "barrier_of_the_host's_own_atom_eV": {"r²SCAN": 2.09, "PBEsol": 2.01, "RPBE": 1.96}, "vacancy's_formation_energy_with_no_guest_eV": {"r²SCAN": 1.34, "PBEsol": 1.52, "RPBE": 1.1}, "in_r²SCAN": {"with_no_vacancy": {"distance_from_the_site_Å": 0.2, "neighbours": {"N": {"count": 4, "shortest_Å": 2.08, "mean_Å": 2.13}, "Ta": {"count": 9, "shortest_Å": 2.63, "mean_Å": 3.03}}, "charge_e": null, "moment_μB": 0.0}, "at_the_start": {"neighbours": {"N": {"count": 4, "shortest_Å": 2.08, "mean_Å": 2.15}, "Ta": {"count": 7, "shortest_Å": 2.84, "mean_Å": 2.98}}, "charge_e": 0.29, "volume_Å³": 16.8, "moment_μB": 0.0, "atoms_near": "N -0.43 1.70 1.12; N 0.84 0.87 -1.72; N 0.17 -1.73 -1.32; N -1.61 -1.21 1.01; Ta -2.34 1.50 0.56; Ta 2.63 0.88 -0.88; Ta 2.20 -1.87 -0.39; Ta -0.74 -2.87 0.16; Ta 2.02 -0.65 2.18; Ta -0.16 -0.63 -2.98; Ta 1.27 1.77 2.20; N 3.39 -0.41 0.68; Al -1.09 -1.83 2.79"}, "at_the_top": {"neighbours": {"N": {"count": 4, "shortest_Å": 2.1, "mean_Å": 2.16}, "Ta": {"count": 7, "shortest_Å": 2.71, "mean_Å": 2.97}}, "charge_e": 0.21, "volume_Å³": 17.0, "moment_μB": 0.0}, "moving_most_across_the_top": "the guest", "at_the_end": {"neighbours": {"Al": {"count": 2, "shortest_Å": 2.57, "mean_Å": 2.6}, "N": {"count": 2, "shortest_Å": 2.09, "mean_Å": 2.14}, "Ta": {"count": 8, "shortest_Å": 2.57, "mean_Å": 3.1}}, "charge_e": null, "moment_μB": 0.0}, "jump_Å": 2.24, "neighbours_left_behind": 5, "other_atoms_that_moved_over_1_Å": [], "band": [[0.0, 0.0], [0.2, 0.34], [0.9, -0.44], [0.5, 0.21], [1.2, -0.07], [2.5, -0.93], [2.2, -1.15], [2.1, -1.19], [2.2, -1.52], [-1.2], [2.2, -1.26]], "band's_warnings": ["neb_end_point"], "moved_with_spin": false, "rise_in_the_cell's_pressure_from_start_to_top_GPa": 0.23, "estimated_change_at_a_relaxed_volume_eV": {"barrier": 0.01}}}], "run_times": ["r²SCAN relaxations and elastic bands in our DFT code, for a hop into a vacancy, 8 runs (111 atoms): 35 to 130 s each on one H200.", "searches for lower electronic states, and single points in r²SCAN, PBEsol and RPBE, in our DFT code, 15 runs (111 to 112 atoms): 40 to 127 s each on one H200.", "a search for paths on the learned potential PET-MAD-S 1.6, 4 runs (111 atoms): 991 to 1,139 s each on 4 vCPUs (AMD EPYC).", "r²SCAN relaxations in our DFT code, of a guest on the host's site, 4 runs (112 atoms): 236 to 380 s each on 8 vCPUs (AMD EPYC, Intel Xeon).", "r²SCAN relaxation of an element's crystal in our DFT code, 2 runs (1 to 2 atoms): 11 to 12 s each on 8 vCPUs (AMD EPYC).", "PBEsol relaxation of an element's crystal in our DFT code, 2 runs (1 to 2 atoms): 8 to 9 s each on 8 vCPUs (AMD EPYC).", "RPBE relaxation of an element's crystal in our DFT code, 2 runs (1 to 2 atoms): 8 to 9 s each on 8 vCPUs (AMD EPYC)."]}